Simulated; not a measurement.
{"formula": "TiH2", "space_group": "Fm-3m", "property": "a calculation that gave no result", "of": "the formation energy and the cohesive energy", "method": {"name": "the RPA on formation and cohesion, starting from the crystal as relaxed in r²SCAN", "program": "VASP 6.6.1", "in_general": "Exact exchange plus correlation in the random-phase approximation (RPA), on r²SCAN's orbitals, for the relaxed crystal, its elements and most free atoms, without vibrations. It takes metals and magnets. In our tests it missed 41 measured formation enthalpies by 0.05 eV per atom on average, and r²SCAN by 0.07. Twelve light insulators' cohesive energies were 0.1 to 0.4 eV per atom below the measurements in Goldzak et al. (2022). VASP gives the exchange and correlation energies. In a second check, our DFT code repeats them for the crystal and most elements, but no free atom. Our own scripts combine and extrapolate runs with several cutoffs, k-meshes, boxes and frozen cores."}, "notes": ["Its times may leave out other runs that it had begun."], "structure": {"cell": {"a": 4.405}, "sites": [["Ti", "4a", 0, 0, 0], ["H", "8c", 0.25, 0.25, 0.25]], "relaxed_in": "r²SCAN", "starting_structure": "a calculated one from the Materials Project"}, "notes_on_the_results": {"notes": ["Started afresh, as the RPA's runs are, r²SCAN didn't reach the state that it was relaxed in. It gave up to 0.0 μB on an atom."]}, "run_times": {"this_calculation": ["Choice of k-meshes: 1 s on 4 vCPUs (AMD EPYC).", "VASP, r²SCAN ground state, 2 runs (3 atoms, spin-polarised): 14 s (3×3×3 k-mesh) and 37 s (18×18×18 k-mesh) on 16 vCPUs (AMD EPYC).", "Together these used 14 vCPU-minutes."]}}